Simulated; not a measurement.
{"material": "monolayer MoSSe (S side down) on Ru(10-10)", "family": "contacts to monolayer semiconductors", "design": {"channel": "S-down-MoSSe", "contact": "Ru", "face": "(10-10)"}, "system": "monolayer MoSSe (S side down) on Ru(10-10)", "channel": "MoSSe (S side down)", "contact": "Ru", "contact_structure": "hcp", "contact_face": "(10-10)", "method": "One unstrained sheet on a slab of the contact, relaxed in r²SCAN+rVV10 by our DFT code, with 0.1 eV of Gaussian smearing, from a structure that the learned potential PET-MAD had chosen and relaxed. The free sheet's HSE06 band edges, with spin–orbit shifts from r²SCAN in VASP, are placed by the electrostatic potential at the sheet's innermost atoms. The values are the cells' weighted mean.", "check_against_measurements": {"summary": "Against published spectra of 18 monolayers on clean conductors (such as those of Bruix et al.), hole barriers were 0.20 eV off (root mean square, and 0.64 at worst), and the change from one channel to another 0.13 eV off, while three monolayer transistors' electron barriers (Xing et al. and Liu et al.) were 0.16 to 0.63 eV under the calculated ones. The change from one contact to another is much less sure: in those spectra it was 0.23 eV off, no better than predicting no change (0.20), and in devices, mostly of thicker flakes that were calculated as one sheet, it was 0.34 eV off against 0.42, a gain that rests on one laboratory's series, with only 5 of 14 large calculated changes measured at half their size or more. One more measured contact gave no result, as its relaxation didn't settle. A later comparison, with one spectrum each of MoSSe, WSSe, PtTe₂, phosphorene, arsenene and PbI₂ (such as that of Sakano et al.), was worse: their hole barriers were 0.38 eV off (0.73 for phosphorene), and a change of channel 0.41 eV, against 0.73 for predicting none. Beyond those, only the dichalcogenides of Mo and W, PtSe₂, InSe and GaSe were compared. The other properties, the metallic compounds and most of the other contacts weren't.", "properties": {"electron barrier": {"bar": "missed, with an error of 0.23 eV in a change of contact in spectra, against 0.20 for predicting no change, though it met the bar in devices and, over all the spectra, for a change of channel", "least_change_taken_as_resolved": "0.45 eV"}, "hole barrier": {"bar": "missed, with an error of 0.23 eV in a change of contact in spectra, against 0.20 for predicting no change, though it met the bar in devices and, over all the spectra, for a change of channel", "least_change_taken_as_resolved": "0.45 eV"}}, "failed": {"a barrier's change between two contacts, against spectra": "an error in a change of 0.23 eV, against a bar of 0.40 and 0.20 for predicting no change, though it beat that against devices"}}, "limits": "This is an ideal, clean and static contact to an undoped sheet, unlike a metal that is evaporated straight onto one. The free sheet's edges are moved rigidly, which leaves out the contact's screening of the gap and the mixing of their states. Barriers read from transistors can be far lower. Only pure Fe, Co and Ni have spin, and no charge density wave is looked for, though a contact's free top layer can relax into one. The sheet can shift one thin slab's work function by up to about 0.3 eV.", "notes": ["its edges are moved with the potential at its middle, so once carriers enter a band that lies on one side, the barriers can be off by about 0.3 eV"], "caution": "Some of these results are doubtful; see the notes after them.", "definitions": "The electron barrier is the sheet's conduction edge less the Fermi level, and the hole barrier the Fermi level less its valence edge. The spacing is between the two facing planes of atoms. The work of separation parts the two without letting either relax.", "free_sheet": {"structure": "Janus 2H", "lattice_A": [3.237, 3.237], "ionisation_energy_eV": 6.376, "electron_affinity_eV": 4.429}, "values": {"electron_barrier_eV": 0.651, "hole_barrier_eV": 1.297, "work_function_of_slab_underside_eV": 4.84, "vacuum_level_change_on_adding_sheet_eV": -0.565, "rigid_work_of_separation_J_per_m2": 1.749, "spacing_between_outer_planes_A": 2.08}, "cells": [{"contact_thickness": "8 planes", "contact_strains": [0.0259, -0.0359], "area_A2": 90.72, "weight": 0.5, "values": {"electron_barrier_eV": 0.647, "hole_barrier_eV": 1.3, "work_function_of_slab_underside_eV": 4.819, "vacuum_level_change_on_adding_sheet_eV": -0.546, "rigid_work_of_separation_J_per_m2": 1.758, "spacing_between_outer_planes_A": 2.088}, "largest_force_eV_per_A": 0.024, "structure_from_learned_potential": {"cell_A": [[-1.618, 8.409, 0.0], [-9.71, -5.606, 0.0], [0.0, 0.0, 27.114]], "symbols": ["Mo", "S", "Se", "Mo", "S", "Se", "Mo", "S", "Se", "Mo", "S", "Se", "Mo", "S", "Se", "Mo", "S", "Se", "Mo", "S", "Se", "Mo", "S", "Se", "Mo", "S", "Se", "Mo", "S", "Se", "Ru", "Ru", "Ru", "Ru", "Ru", "Ru", "Ru", "Ru", "Ru", "Ru", "Ru", "Ru", "Ru", "Ru", "Ru", "Ru", "Ru", "Ru", "Ru", "Ru", "Ru", "Ru", "Ru", "Ru", "Ru", "Ru", "Ru", "Ru", "Ru", "Ru", "Ru", "Ru", "Ru", "Ru", "Ru", "Ru", "Ru", "Ru", "Ru", "Ru", "Ru", "Ru", "Ru", "Ru", "Ru", "Ru", "Ru", "Ru", "Ru", "Ru", "Ru", "Ru", "Ru", "Ru", "Ru", "Ru", "Ru", "Ru", "Ru", "Ru", "Ru", "Ru", "Ru", "Ru"], "positions_A": [[-12.253, 0.577, 18.342], [-12.215, 2.458, 16.795], [-12.294, 2.463, 20.014], [-13.882, 3.414, 18.306], [-13.877, 5.318, 16.772], [-13.872, 5.235, 20.037], [-9.027, 0.61, 18.392], [-8.992, 2.511, 16.881], [-9.031, 2.465, 20.11], [-10.626, 3.421, 18.414], [-10.614, 5.258, 16.861], [-10.648, 5.272, 20.106], [-12.249, 6.188, 18.376], [-12.226, 8.052, 16.846], [-12.269, 8.067, 20.054], [-7.4, 3.423, 18.449], [-7.416, 5.244, 16.865], [-7.378, 5.292, 20.114], [-9.018, 6.176, 18.416], [-9.061, 8.034, 16.859], [-9.008, 8.084, 20.055], [-4.16, 3.4, 18.38], [-4.122, 5.228, 16.784], [-4.153, 5.267, 20.048], [-5.784, 6.156, 18.352], [-5.815, 8.005, 16.756], [-5.778, 8.067, 19.982], [-7.418, 9.023, 18.348], [-7.438, 10.936, 16.852], [-7.376, 10.857, 20.079], [-0.806, 4.275, 14.69], [-0.03, -0.021, 14.613], [-3.436, 3.864, 14.761], [-2.645, -0.338, 14.656], [-6.059, 3.439, 14.67], [-5.237, -0.684, 14.599], [-8.711, 3.098, 14.641], [-7.866, -1.004, 14.641], [-8.795, -3.318, 13.934], [-9.607, 0.875, 13.861], [-1.712, 1.955, 13.9], [-2.539, 6.12, 13.866], [-4.333, 1.595, 13.87], [-5.158, 5.754, 13.895], [-6.971, 1.224, 13.862], [-6.165, -2.997, 13.931], [-9.204, -1.226, 12.385], [-10.013, 2.978, 12.385], [-2.124, 4.029, 12.385], [-1.315, -0.175, 12.385], [-4.754, 3.679, 12.385], [-3.945, -0.526, 12.385], [-7.384, 3.329, 12.385], [-6.574, -0.876, 12.385], [-7.485, -3.153, 11.6], [-8.294, 1.051, 11.6], [-10.114, -3.504, 11.6], [-10.924, 0.701, 11.6], [-3.034, 1.752, 11.6], [-3.844, 5.956, 11.6], [-5.664, 1.402, 11.6], [-4.855, -2.803, 11.6], [-7.889, -1.051, 10.0], [-8.698, 3.153, 10.0], [-10.519, -1.402, 10.0], [-11.328, 2.803, 10.0], [-3.439, 3.854, 10.0], [-2.63, -0.35, 10.0], [-6.069, 3.504, 10.0], [-5.26, -0.701, 10.0], [-6.17, -2.978, 9.211], [-6.979, 1.226, 9.211], [-8.8, -3.329, 9.211], [-9.609, 0.876, 9.211], [-1.72, 1.927, 9.211], [-2.529, 6.132, 9.211], [-4.349, 1.577, 9.211], [-5.158, 5.781, 9.211], [-6.574, -0.876, 7.691], [-7.384, 3.329, 7.691], [-9.204, -1.226, 7.691], [-10.013, 2.978, 7.691], [-2.124, 4.029, 7.691], [-1.315, -0.175, 7.691], [-4.754, 3.679, 7.691], [-3.945, -0.526, 7.691], [-4.855, -2.803, 7.0], [-5.664, 1.402, 7.0], [-7.485, -3.153, 7.0], [-8.294, 1.051, 7.0], [-10.114, -3.504, 7.0], [-10.924, 0.701, 7.0], [-3.034, 1.752, 7.0], [-3.844, 5.956, 7.0]]}, "structure_after_dft": {"cell_A": [[-1.618, 8.409, 0.0], [-9.71, -5.606, 0.0], [0.0, 0.0, 27.114]], "symbols": ["Mo", "S", "Se", "Mo", "S", "Se", "Mo", "S", "Se", "Mo", "S", "Se", "Mo", "S", "Se", "Mo", "S", "Se", "Mo", "S", "Se", "Mo", "S", "Se", "Mo", "S", "Se", "Mo", "S", "Se", "Ru", "Ru", "Ru", "Ru", "Ru", "Ru", "Ru", "Ru", "Ru", "Ru", "Ru", "Ru", "Ru", "Ru", "Ru", "Ru", "Ru", "Ru", "Ru", "Ru", "Ru", "Ru", "Ru", "Ru", "Ru", "Ru", "Ru", "Ru", "Ru", "Ru", "Ru", "Ru", "Ru", "Ru", "Ru", "Ru", "Ru", "Ru", "Ru", "Ru", "Ru", "Ru", "Ru", "Ru", "Ru", "Ru", "Ru", "Ru", "Ru", "Ru", "Ru", "Ru", "Ru", "Ru", "Ru", "Ru", "Ru", "Ru", "Ru", "Ru", "Ru", "Ru", "Ru", "Ru"], "positions_A": [[-12.288, 0.574, 18.285], [-12.213, 2.445, 16.729], [-12.334, 2.463, 19.947], [-13.913, 3.422, 18.207], [-13.85, 5.313, 16.659], [-13.898, 5.22, 19.964], [-9.041, 0.61, 18.365], [-9.009, 2.52, 16.855], [-9.063, 2.472, 20.078], [-10.646, 3.428, 18.358], [-10.61, 5.248, 16.752], [-10.672, 5.267, 20.063], [-12.259, 6.159, 18.318], [-12.236, 8.043, 16.837], [-12.306, 8.052, 20.009], [-7.435, 3.444, 18.413], [-7.456, 5.244, 16.776], [-7.405, 5.307, 20.078], [-9.046, 6.171, 18.369], [-9.096, 8.026, 16.836], [-9.03, 8.078, 20.034], [-4.164, 3.401, 18.302], [-4.165, 5.263, 16.699], [-4.186, 5.259, 19.982], [-5.825, 6.159, 18.296], [-5.89, 8.008, 16.704], [-5.791, 8.071, 19.928], [-7.451, 9.016, 18.3], [-7.479, 10.952, 16.831], [-7.388, 10.87, 20.021], [-0.804, 4.322, 14.724], [-0.043, -0.034, 14.619], [-3.442, 3.855, 14.82], [-2.644, -0.324, 14.661], [-6.06, 3.399, 14.684], [-5.222, -0.67, 14.607], [-8.722, 3.068, 14.663], [-7.862, -0.958, 14.664], [-8.788, -3.304, 14.084], [-9.622, 0.867, 13.874], [-1.707, 1.977, 13.945], [-2.554, 6.101, 13.89], [-4.327, 1.605, 13.89], [-5.156, 5.752, 13.933], [-6.98, 1.231, 13.875], [-6.162, -2.995, 14.052], [-9.204, -1.226, 12.403], [-10.013, 2.978, 12.403], [-2.124, 4.029, 12.403], [-1.315, -0.175, 12.403], [-4.754, 3.679, 12.403], [-3.945, -0.526, 12.403], [-7.384, 3.329, 12.403], [-6.574, -0.876, 12.403], [-7.485, -3.153, 11.64], [-8.294, 1.051, 11.64], [-10.114, -3.504, 11.64], [-10.924, 0.701, 11.64], [-3.034, 1.752, 11.64], [-3.844, 5.956, 11.64], [-5.664, 1.402, 11.64], [-4.855, -2.803, 11.64], [-7.889, -1.051, 10.031], [-8.698, 3.153, 10.031], [-10.519, -1.402, 10.031], [-11.328, 2.803, 10.031], [-3.439, 3.854, 10.031], [-2.63, -0.35, 10.031], [-6.069, 3.504, 10.031], [-5.26, -0.701, 10.031], [-6.17, -2.978, 9.235], [-6.979, 1.226, 9.235], [-8.8, -3.329, 9.235], [-9.609, 0.876, 9.235], [-1.72, 1.927, 9.235], [-2.529, 6.132, 9.235], [-4.349, 1.577, 9.235], [-5.158, 5.781, 9.235], [-6.574, -0.876, 7.716], [-7.384, 3.329, 7.716], [-9.204, -1.226, 7.716], [-10.013, 2.978, 7.716], [-2.124, 4.029, 7.716], [-1.315, -0.175, 7.716], [-4.754, 3.679, 7.716], [-3.945, -0.526, 7.716], [-4.855, -2.803, 7.014], [-5.664, 1.402, 7.014], [-7.485, -3.153, 7.014], [-8.294, 1.051, 7.014], [-10.114, -3.504, 7.014], [-10.924, 0.701, 7.014], [-3.034, 1.752, 7.014], [-3.844, 5.956, 7.014]]}}, {"contact_thickness": "10 planes", "contact_strains": [0.0259, -0.0359], "area_A2": 90.72, "weight": 0.5, "values": {"electron_barrier_eV": 0.654, "hole_barrier_eV": 1.293, "work_function_of_slab_underside_eV": 4.862, "vacuum_level_change_on_adding_sheet_eV": -0.584, "rigid_work_of_separation_J_per_m2": 1.739, "spacing_between_outer_planes_A": 2.073}, "largest_force_eV_per_A": 0.032, "structure_from_learned_potential": {"cell_A": [[-1.618, 8.409, 0.0], [-9.71, -5.606, 0.0], [0.0, 0.0, 29.474]], "symbols": ["Mo", "S", "Se", "Mo", "S", "Se", "Mo", "S", "Se", "Mo", "S", "Se", "Mo", "S", "Se", "Mo", "S", "Se", "Mo", "S", "Se", "Mo", "S", "Se", "Mo", "S", "Se", "Mo", "S", "Se", "Ru", "Ru", "Ru", "Ru", "Ru", "Ru", "Ru", "Ru", "Ru", "Ru", "Ru", "Ru", "Ru", "Ru", "Ru", "Ru", "Ru", "Ru", "Ru", "Ru", "Ru", "Ru", "Ru", "Ru", "Ru", "Ru", "Ru", "Ru", "Ru", "Ru", "Ru", "Ru", "Ru", "Ru", "Ru", "Ru", "Ru", "Ru", "Ru", "Ru", "Ru", "Ru", "Ru", "Ru", "Ru", "Ru", "Ru", "Ru", "Ru", "Ru", "Ru", "Ru", "Ru", "Ru", "Ru", "Ru", "Ru", "Ru", "Ru", "Ru", "Ru", "Ru", "Ru", "Ru", "Ru", "Ru", "Ru", "Ru", "Ru", "Ru", "Ru", "Ru", "Ru", "Ru", "Ru", "Ru", "Ru", "Ru", "Ru", "Ru"], "positions_A": [[-18.723, 0.569, 20.776], [-18.768, 2.426, 19.219], [-18.714, 2.477, 22.414], [-20.352, 3.412, 20.751], [-20.317, 5.313, 19.24], [-20.355, 5.267, 22.47], [-15.491, 0.549, 20.711], [-15.52, 2.4, 19.115], [-15.484, 2.461, 22.34], [-17.124, 3.416, 20.706], [-17.144, 5.33, 19.21], [-17.083, 5.25, 22.437], [-18.724, 6.226, 20.807], [-18.741, 8.046, 19.224], [-18.701, 8.094, 22.474], [-13.878, 3.414, 20.666], [-13.873, 5.318, 19.131], [-13.869, 5.234, 22.397], [-15.484, 6.203, 20.738], [-15.446, 8.031, 19.144], [-15.478, 8.07, 22.406], [-10.622, 3.42, 20.774], [-10.61, 5.257, 19.224], [-10.644, 5.271, 22.466], [-12.246, 6.187, 20.737], [-12.223, 8.051, 19.205], [-12.265, 8.066, 22.414], [-13.867, 8.986, 20.702], [-13.828, 10.867, 19.156], [-13.91, 10.871, 22.375], [-0.806, 4.274, 17.046], [-0.032, -0.02, 16.97], [-3.436, 3.865, 17.116], [-2.646, -0.338, 17.011], [-6.06, 3.44, 17.027], [-5.237, -0.684, 16.956], [-8.712, 3.099, 16.998], [-7.866, -1.006, 16.997], [-8.795, -3.319, 16.288], [-9.607, 0.875, 16.215], [-1.712, 1.955, 16.254], [-2.539, 6.12, 16.22], [-4.333, 1.595, 16.224], [-5.159, 5.755, 16.248], [-6.971, 1.224, 16.215], [-6.165, -2.997, 16.286], [-9.204, -1.226, 14.744], [-10.013, 2.978, 14.744], [-2.124, 4.029, 14.744], [-1.315, -0.175, 14.744], [-4.754, 3.679, 14.744], [-3.945, -0.526, 14.744], [-7.384, 3.329, 14.744], [-6.574, -0.876, 14.744], [-7.485, -3.153, 13.949], [-8.294, 1.051, 13.949], [-10.114, -3.504, 13.949], [-10.924, 0.701, 13.949], [-3.034, 1.752, 13.949], [-3.844, 5.956, 13.949], [-5.664, 1.402, 13.949], [-4.855, -2.803, 13.949], [-7.889, -1.051, 12.37], [-8.698, 3.153, 12.37], [-10.519, -1.402, 12.37], [-11.328, 2.803, 12.37], [-3.439, 3.854, 12.37], [-2.63, -0.35, 12.37], [-6.069, 3.504, 12.37], [-5.26, -0.701, 12.37], [-6.17, -2.978, 11.584], [-6.979, 1.226, 11.584], [-8.8, -3.329, 11.584], [-9.609, 0.876, 11.584], [-1.72, 1.927, 11.584], [-2.529, 6.132, 11.584], [-4.349, 1.577, 11.584], [-5.158, 5.781, 11.584], [-6.574, -0.876, 10.006], [-7.384, 3.329, 10.006], [-9.204, -1.226, 10.006], [-10.013, 2.978, 10.006], [-2.124, 4.029, 10.006], [-1.315, -0.175, 10.006], [-4.754, 3.679, 10.006], [-3.945, -0.526, 10.006], [-4.855, -2.803, 9.21], [-5.664, 1.402, 9.21], [-7.485, -3.153, 9.21], [-8.294, 1.051, 9.21], [-10.114, -3.504, 9.21], [-10.924, 0.701, 9.21], [-3.034, 1.752, 9.21], [-3.844, 5.956, 9.21], [-5.26, -0.701, 7.689], [-6.069, 3.504, 7.689], [-7.889, -1.051, 7.689], [-8.698, 3.153, 7.689], [-10.519, -1.402, 7.689], [-11.328, 2.803, 7.689], [-3.439, 3.854, 7.689], [-2.63, -0.35, 7.689], [-5.158, 5.781, 7.0], [-4.349, 1.577, 7.0], [-6.17, -2.978, 7.0], [-6.979, 1.226, 7.0], [-8.8, -3.329, 7.0], [-9.609, 0.876, 7.0], [-1.72, 1.927, 7.0], [-2.529, 6.132, 7.0]]}, "structure_after_dft": {"cell_A": [[-1.618, 8.409, 0.0], [-9.71, -5.606, 0.0], [0.0, 0.0, 29.474]], "symbols": ["Mo", "S", "Se", "Mo", "S", "Se", "Mo", "S", "Se", "Mo", "S", "Se", "Mo", "S", "Se", "Mo", "S", "Se", "Mo", "S", "Se", "Mo", "S", "Se", "Mo", "S", "Se", "Mo", "S", "Se", "Ru", "Ru", "Ru", "Ru", "Ru", "Ru", "Ru", "Ru", "Ru", "Ru", "Ru", "Ru", "Ru", "Ru", "Ru", "Ru", "Ru", "Ru", "Ru", "Ru", "Ru", "Ru", "Ru", "Ru", "Ru", "Ru", "Ru", "Ru", "Ru", "Ru", "Ru", "Ru", "Ru", "Ru", "Ru", "Ru", "Ru", "Ru", "Ru", "Ru", "Ru", "Ru", "Ru", "Ru", "Ru", "Ru", "Ru", "Ru", "Ru", "Ru", "Ru", "Ru", "Ru", "Ru", "Ru", "Ru", "Ru", "Ru", "Ru", "Ru", "Ru", "Ru", "Ru", "Ru", "Ru", "Ru", "Ru", "Ru", "Ru", "Ru", "Ru", "Ru", "Ru", "Ru", "Ru", "Ru", "Ru", "Ru", "Ru", "Ru"], "positions_A": [[-18.756, 0.57, 20.712], [-18.802, 2.434, 19.183], [-18.743, 2.475, 22.381], [-20.371, 3.424, 20.714], [-20.338, 5.328, 19.196], [-20.399, 5.287, 22.422], [-15.531, 0.558, 20.652], [-15.596, 2.404, 19.05], [-15.501, 2.473, 22.279], [-17.16, 3.419, 20.654], [-17.184, 5.344, 19.178], [-17.106, 5.267, 22.381], [-18.762, 6.246, 20.76], [-18.776, 8.049, 19.131], [-18.737, 8.112, 22.426], [-13.919, 3.429, 20.555], [-13.872, 5.335, 19.022], [-13.892, 5.233, 22.311], [-15.503, 6.213, 20.665], [-15.494, 8.06, 19.063], [-15.515, 8.072, 22.345], [-10.653, 3.433, 20.695], [-10.611, 5.261, 19.098], [-10.676, 5.275, 22.399], [-12.259, 6.181, 20.656], [-12.238, 8.072, 19.176], [-12.304, 8.062, 22.357], [-13.91, 8.99, 20.639], [-13.858, 10.848, 19.063], [-13.954, 10.884, 22.291], [-0.797, 4.276, 17.095], [-0.04, -0.014, 16.978], [-3.446, 3.861, 17.163], [-2.639, -0.329, 17.062], [-6.066, 3.422, 17.043], [-5.223, -0.677, 16.967], [-8.725, 3.085, 17.015], [-7.857, -0.976, 17.024], [-8.784, -3.301, 16.388], [-9.617, 0.861, 16.227], [-1.716, 1.965, 16.276], [-2.541, 6.105, 16.239], [-4.333, 1.602, 16.236], [-5.152, 5.758, 16.273], [-6.982, 1.231, 16.222], [-6.159, -2.992, 16.366], [-9.204, -1.226, 14.75], [-10.013, 2.978, 14.75], [-2.124, 4.029, 14.75], [-1.315, -0.175, 14.75], [-4.754, 3.679, 14.75], [-3.945, -0.526, 14.75], [-7.384, 3.329, 14.75], [-6.574, -0.876, 14.75], [-7.485, -3.153, 13.975], [-8.294, 1.051, 13.975], [-10.114, -3.504, 13.975], [-10.924, 0.701, 13.975], [-3.034, 1.752, 13.975], [-3.844, 5.956, 13.975], [-5.664, 1.402, 13.975], [-4.855, -2.803, 13.975], [-7.889, -1.051, 12.403], [-8.698, 3.153, 12.403], [-10.519, -1.402, 12.403], [-11.328, 2.803, 12.403], [-3.439, 3.854, 12.403], [-2.63, -0.35, 12.403], [-6.069, 3.504, 12.403], [-5.26, -0.701, 12.403], [-6.17, -2.978, 11.61], [-6.979, 1.226, 11.61], [-8.8, -3.329, 11.61], [-9.609, 0.876, 11.61], [-1.72, 1.927, 11.61], [-2.529, 6.132, 11.61], [-4.349, 1.577, 11.61], [-5.158, 5.781, 11.61], [-6.574, -0.876, 10.048], [-7.384, 3.329, 10.048], [-9.204, -1.226, 10.048], [-10.013, 2.978, 10.048], [-2.124, 4.029, 10.048], [-1.315, -0.175, 10.048], [-4.754, 3.679, 10.048], [-3.945, -0.526, 10.048], [-4.855, -2.803, 9.252], [-5.664, 1.402, 9.252], [-7.485, -3.153, 9.252], [-8.294, 1.051, 9.252], [-10.114, -3.504, 9.252], [-10.924, 0.701, 9.252], [-3.034, 1.752, 9.252], [-3.844, 5.956, 9.252], [-5.26, -0.701, 7.725], [-6.069, 3.504, 7.725], [-7.889, -1.051, 7.725], [-8.698, 3.153, 7.725], [-10.519, -1.402, 7.725], [-11.328, 2.803, 7.725], [-3.439, 3.854, 7.725], [-2.63, -0.35, 7.725], [-5.158, 5.781, 7.011], [-4.349, 1.577, 7.011], [-6.17, -2.978, 7.011], [-6.979, 1.226, 7.011], [-8.8, -3.329, 7.011], [-9.609, 0.876, 7.011], [-1.72, 1.927, 7.011], [-2.529, 6.132, 7.011]]}}], "notes_on_the_results": {"notes": ["the sheet is polar, so its ionisation energy and affinity are those of the side that faces the contact; on the free sheet's far side the vacuum level differs from that side's by −0.74 eV, in r²SCAN", "the sheet is chemically bound, by over 1 J/m², so mixed states may lie in its gap, and the barriers only say where the free sheet's edges would lie"]}, "run_times": ["starting structure from the learned potential PET-MAD, 2 runs (94 to 110 atoms): 77 to 79 s each on 16 vCPUs (AMD EPYC).", "r²SCAN+rVV10 relaxation in our DFT code (94 atoms): 806 s on 16 vCPUs (Intel Xeon).", "r²SCAN+rVV10 single point in our DFT code, 2 runs (94 to 110 atoms): 149 to 344 s each on 60 vCPUs (AMD EPYC).", "r²SCAN+rVV10 single points on the whole and its two parts in our DFT code (94 atoms): 311 s on 16 vCPUs (AMD EPYC).", "r²SCAN+rVV10 relaxation in our DFT code (110 atoms): 329 s on 60 vCPUs (AMD EPYC).", "r²SCAN+rVV10 single points on the whole and its two parts in our DFT code (110 atoms): 160 s on 60 vCPUs (AMD EPYC)."]}